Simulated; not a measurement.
{"property": "adsorption energy", "adsorbate": "InMe3", "adsorbate_name": "trimethylindium", "adsorbate_formula": "C3H9In", "surface": "bare IrO₂(110)", "series": ["Adsorption of the compounds MMe3 on bare IrO₂(110), changing the central atom M", "Adsorption of InMe3 on the bare (110) faces of rutile oxides, changing the metal"], "definition": "The energy of the slab with one adsorbate, less those of the relaxed clean slab and the free adsorbate, so that a negative one means binding. It has no zero-point, thermal or spin–orbit term.", "method": "Plane-wave PAW DFT, with a dipole correction and Gaussian smearing of 0.2 eV, extrapolated to none. r²SCAN+rVV10 relaxed the slabs at a cutoff of 570 eV with a shifted 2×2 mesh, and their energies are single points with a Γ-centred 3×3 mesh. rev-vdW-DF2 and vdW-DF2 each relaxed the lowest structure and its references again, with no search of its own (so a looser form may be lower in it) and with the slab scaled to its own lattice, at 510 eV (570 for vdW-DF2). The free adsorbate is in a box, at Γ with 0.01 eV of smearing, relaxed from a conformer that the learned potential OrbMol chose. The DFT code's cutoffs are the middle of a smooth edge, and its single points have its search for lower electronic states. The slab's runs have no spin.", "slab": "The slab was cut from the bulk crystal, with 3 trilayers. The lowest is held at the bulk's places. Its cell has 72 O and 36 Ir, and one adsorbate on one side, which is 0.83 per nm².", "search": "The learned potential PET-MAD with D3 and another learned potential proposed poses from 240 starts and 48 further moves. DFT took a few steps in 11 trials, and went on to relax 6. The search was for the whole molecule, and didn't look for its reactions, whose products may lie much lower. Starts were put in contact, so a barrier may lie between the gas and a structure here.", "known_errors": "Against 5 measured energies of small molecules on RuO₂, IrO₂ and TiN, r²SCAN+rVV10 failed our check. It missed them by 0.47 eV on average (41% of their mean), mostly binding too strongly. The other methods' errors in the energies were 31% in rev-vdW-DF2, 17% in vdW-DF2 and 36% in RPBE. None of those adsorbates split or took the slab's atoms. Against the RPA on its own structures, on Cu, Ru, Mo and TiN, r²SCAN+rVV10 bound molecules more strongly by 0.42 eV on average (44%, in 38 cases), and atoms and radicals by 0.45 eV (12%, in 17). rev-vdW-DF2 did so by 21% and 13%. In 70 random cases, two searches that were at least as thorough as this one differed by over 0.05 eV in five (by up to 1.2 eV, or about 50%), and in a sixth only one of them found a minimum with the molecule whole. So a lower structure is missed in a few per cent or more. In 25 cases, 1.3 to 2 times the area moved the energy by 0.02 eV on average (1%), and 0.19 at most. On ten metallic faces two more held layers moved CO's and O's energies by 0.06 eV on average (2%), and by 0.13 at most.", "notes": ["This thin slab shears by about 0.2 Å across its rows, which a thick one may not."], "doubts": ["Some of these results are doubtful; see the notes after them."], "outcome": "No start stayed whole when DFT relaxed it, even one that began with no bond to the surface, so there is no value for the whole adsorbate. The rest is for the lowest product of those starts or of the same at other sites, which needn't be the lowest that there is.", "energy_of_that_product_eV": {"r²SCAN+rVV10": -5.34, "rev-vdW-DF2": -4.91, "vdW-DF2": -4.52}, "agreement": "The 3 functionals agree on the sign. They span 0.82 eV, or 15% of r²SCAN+rVV10's value.", "in_r²SCAN+rVV10": {"geometry": {"about": "A bond here is a distance within 0.4 Å of the sum of two covalent radii, or 0.3 Å with H.", "binding": "It is split into CH3In (bonded to the surface's Ir and O), CH3 (bonded to the surface's O) and CH3 (bonded to the surface's Ir). Within the adsorbate 2 In–C bonds opened.", "bonds_to_the_surface": {"adsorbate In (which had bonds to 3 C) to surface Ir (which had 5 O among its neighbours)": {"ang": [2.6], "bond_index_ICOBI": [0.64]}, "adsorbate C (which had bonds to 3 H and 1 In) to surface Ir (which had 5 O among its neighbours)": {"ang": [2.05], "bond_index_ICOBI": [0.77]}, "adsorbate C (which had bonds to 3 H and 1 In) to surface O (which had bonds to 2 Ir)": {"ang": [1.41], "bond_index_ICOBI": [0.97]}, "adsorbate In (which had bonds to 3 C) to surface O (which had bonds to 2 Ir)": {"ang": [2.21], "bond_index_ICOBI": [0.45]}}, "height_of_its_lowest_C_over_the_outermost_O_ang": 0.91, "its_most_changed_bonds_free_and_adsorbed_ang": {"In–C": [[2.169, 2.138]], "C–H": [[1.092, 1.109], [1.09, 1.098], [1.089, 1.095], [1.089, 1.092]]}, "largest_move_in_the_slab_but_for_H_ang": {"O": 0.49}, "shortest_distance_to_its_periodic_images_ang": 5.2}, "rVV10's_term_within_the_whole_eV": -0.58, "bader_charges_e": {"net_on_the_adsorbate's_atoms": 1.31, "at_its_closest_bonds_before_and_after": {"surface Ir (which had 5 O among its neighbours)": [1.64, 1.25], "adsorbate C (which had bonds to 3 H and 1 In)": [-0.38, -0.18], "adsorbate In (which had bonds to 3 C)": [1.23, 1.18], "surface O (which had bonds to 2 Ir)": [-0.81, -1.04]}}, "dipole_of_the_free_adsorbate_debye": 0.01, "work_function_clean_and_covered_eV": [6.08, 4.79], "d_band_centre_of_the_clean_site_from_the_fermi_level_eV": {"Ir": -1.92}, "other_relaxed_structures": [{"binding": "It is split into CH3In (bonded to the surface's Ir and O), CH3 (bonded to the surface's Ir) and CH3 (bonded to the surface's O). Within the adsorbate 2 In–C bonds opened.", "energy_from_the_same_zero_eV": -5.31}], "structure": {"about": "In Å, from the slab's nearest atom, with z along the outward normal.", "cell_ang": [[11.395, 0.0, 0.0], [-4.374, 10.522, 0.0], [0.0, 0.0, 30.0]], "adsorbate": ["In 2.53 3.50 1.09", "C -0.47 -0.70 1.13", "H -1.06 -1.60 0.84", "H -1.11 -0.05 1.72", "H 0.39 -1.04 1.72", "C 4.42 0.91 0.83", "H 3.43 0.70 1.24", "H 5.11 0.14 1.21", "H 4.81 1.88 1.16", "C 3.08 3.90 3.11", "H 2.52 4.77 3.45", "H 2.88 3.05 3.76", "H 4.15 4.13 3.10"], "nearest_atoms_of_the_slab": ["O 0.00 0.00 0.00", "Ir 4.37 0.84 -1.22", "O 3.45 5.16 -0.04", "O 6.13 3.49 -0.11", "Ir -1.77 -2.65 -1.35", "Ir 1.74 2.61 -1.22", "O 2.39 0.72 -1.18", "O 0.22 -2.53 -1.30", "O -2.43 -0.77 -1.30", "O 5.01 -1.04 -1.23", "O 3.75 2.72 -1.31", "O 6.35 0.97 -1.30", "O 2.61 -1.83 -0.10", "O -2.68 1.72 -0.10", "O 1.08 4.50 -1.33", "Ir 1.34 -0.92 -1.28", "Ir -1.36 0.88 -1.28", "Ir 6.99 -0.91 -1.37", "Ir 4.82 4.34 -1.29", "Ir 2.16 6.12 -1.29", "O -1.14 -4.54 -1.23", "O -3.76 -2.79 -1.22", "Ir 7.43 2.60 -1.28", "O -0.02 -0.02 -2.48", "O -0.25 2.48 -1.19"]}}, "as_the_other_functionals_relaxed_it": {"rev-vdW-DF2": {"lattice_longer_by_percent": 0.6, "bond_from_its_In_to_Ir_ang": 2.62}, "vdW-DF2": {"lattice_longer_by_percent": 3.3, "bond_from_its_In_to_Ir_ang": 2.7}}, "orbital_levels_from_the_vacuum_eV": {"about": "An empty level within 1.2 eV of the vacuum is left out.", "r²SCAN+rVV10": {"free_adsorbate": {"highest_filled": -6.04, "lowest_empty": -1.29}}}, "notes_on_the_results": {"doubts": ["An atom of the slab more than 5 Å from the adsorbate moved by 0.5 Å, so the value may depend on the size of the cell."]}, "runs_below": "They are those on the slab with its adsorbate, and any that ran out of memory. The references' had like inputs, and are left out with their warnings. The first steps were stopped after six on purpose, which the DFT code can call a failure.", "run_times": ["relaxations with a learned potential, and not DFT (121 atoms): 32 s on one shared H100.", "search for poses with the learned potential PET-MAD-S 1.6.0 and D3 (121 atoms): 1,181 s on 16 vCPUs (Intel Xeon).", "r²SCAN+rVV10 first steps from several poses in the DFT code, 3 runs (121 atoms): 852 to 1,677 s each on 8 vCPUs (AMD EPYC, Intel Xeon).", "r²SCAN+rVV10 relaxation, 6 runs (121 atoms): 629 to 4,932 s each on 8 vCPUs (AMD EPYC, Intel Xeon).", "r²SCAN+rVV10 single point, 2 runs (121 atoms): 538 to 591 s each on 16 vCPUs (AMD EPYC, Intel Xeon).", "rev-vdW-DF2 relaxation (121 atoms): 769 s on 8 vCPUs (Intel Xeon).", "rev-vdW-DF2 single point (121 atoms): 94 s on 16 vCPUs (Intel Xeon).", "vdW-DF2 relaxation (121 atoms): 990 s on 8 vCPUs (Intel Xeon).", "vdW-DF2 single point (121 atoms): 247 s on 16 vCPUs (Intel Xeon)."]}